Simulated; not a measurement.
{"formula": "LaCuSnSeS2", "space_group": "Cmcm", "property": "band gap", "method": {"name": "HSE06, without phonons or spin–orbit coupling, but for the values that name the coupling", "program": "dft", "known_error": "In our tests on 80 compounds of Cu or Ag, HSE06 missed the measured gap by 0.35 eV on average, and was usually too narrow."}, "notes": ["HSE06's band edges were sought on its k-mesh, at points where the ground state's bands lie at or near their edges, and where its own levels pointed to a narrower gap. So a place that symmetry doesn't fix is usually taken from those bands, and is only rough.", "The change that spin–orbit coupling makes to the gap is from HSE06 made self-consistent with it.", "Coordinates of k are in the reciprocal axes of the conventional cell."], "values": {"band_gap_eV": 1.98, "gap_type": "indirect", "valence_top_at": "Γ", "conduction_bottom_at": "zone-boundary point k = (0, 1, 0)", "least_direct_gap_eV": 2.17, "least_direct_gap_at": "near k = (0, 0.67, 0)", "band_gap_with_spin_orbit_eV": 1.96, "least_direct_gap_with_spin_orbit_eV": 2.13}, "structure": {"cell": {"a": 4.042, "b": 12.997, "c": 11.193}, "sites": [["La", "4a", 0, 0, 0], ["Cu", "4c", 0, 0.4706, 0.25], ["Sn", "4c", 0, 0.7718, 0.25], ["Se", "4c", 0, 0.087, 0.25], ["S", "8f", 0, 0.3616, 0.0871]], "relaxed_in": "r²SCAN", "starting_structure": "a calculated one from the Open Quantum Materials Database"}, "ground_state": {"method": "r²SCAN", "program": "dft", "energy_above_hull_meV_per_atom": 127, "band_gap_eV": 1.52, "band_gap_with_spin_orbit_eV": 1.5, "magnetic_order": "none"}, "run_times": {"this_property": ["HSE06 single point with band energies, 2 runs (12 atoms): 11 s (12 k-points, bands at 1 k-point) and 30 s (48 k-points, bands at 4 k-points) on 16 vCPUs (AMD EPYC).", "HSE06+SOC single point with band energies (12 atoms, 12 k-points, bands at 1 k-point): 44 s on 16 vCPUs (AMD EPYC).", "Together these used 23 vCPU-minutes."]}}